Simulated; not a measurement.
{"formula": "MgZn4Sn", "space_group": "F-43m", "property": "Mössbauer parameters", "of": {"nucleus": "119Sn"}, "method": {"name": "r²SCAN", "program": "dft", "known_error": "In our tests its isomer shifts missed 27 measured ones by 0.12 mm/s on average, and its splittings were typically a quarter off, and too large for tin(II)."}, "notes": ["The parameters are for atoms at rest. Velocities are for the γ ray of 23.87 keV.", "The isomer shift is against CaSnO₃ or SnO₂, from the density at the nucleus by a straight line that is fitted to the measured shifts of 27 sites. How well it ranks similar crystals hasn't been tested.", "The values leave out spin–orbit coupling.", "The remaining notes are on the crystal's structure and ground state.", "r²SCAN puts grey tin, the reference for Sn, about 0.1 eV per atom too far below white tin, the metal (against the real difference in Mehl et al., arXiv:2010.07168). So a metal's formation energy can be about 0.1 eV too high for each Sn atom, as our fit to measured intermetallics also finds, with a wide scatter. That changes its energy above the hull only where elemental Sn is a competing phase."], "values": {"sites": {"Sn": {"isomer_shift_mm_per_s": 2.75, "quadrupole_splitting_mm_per_s": 0}}}, "structure": {"cell": {"a": 7.471}, "sites": [["Mg", "4a", 0, 0, 0], ["Zn", "16e", 0.6258, 0.6258, 0.6258], ["Sn", "4c", 0.25, 0.25, 0.25]], "relaxed_in": "r²SCAN", "starting_structure": "a calculated one from the Alexandria database"}, "ground_state": {"method": "r²SCAN", "program": "dft", "energy_above_hull_meV_per_atom": 126, "magnetic_order": "none"}, "notes_on_the_results": {"notes": ["By Löwdin's projections, Sn's valence shell holds 1.88 s and 3.65 p electrons. These counts move charge from anions to cations, so they compare only between sites with like neighbours, and to about 0.03 electron. In a few test crystals an s electron was worth about +3.6 mm/s of shift, and a p electron −0.4."]}, "run_times": {"this_property": ["r²SCAN single point with electric field gradients, 2 runs (6 atoms): 15 s (12×12×12 k-mesh) and 19 s (16×16×16 k-mesh) on 4 vCPUs (AMD EPYC).", "r²SCAN single point (6 atoms, 1,024 k-points): 11 s on 4 vCPUs (AMD EPYC).", "Together these used 3.0 vCPU-minutes."]}}